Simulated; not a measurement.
{"formula": "V2Pd9Sn", "space_group": "P4/mmm", "property": "plasma frequency and Fermi velocity", "method": {"name": "r²SCAN", "program": "The DFT code and BoltzTraP2 26.3.1", "known_error": "In our tests on 28 metals, its plasma frequencies missed the measured ones by 13% in the median and were mostly too high, most of all in the magnets Fe and FeSn, at 1.7 and 2.6 times the measured."}, "notes": ["BoltzTraP2 interpolated the bands from 300 irreducible k-points. The sums over the Fermi surface are at 300 K, without spin–orbit coupling. The plasma frequency is Drude's, unscreened. All electrons are taken to have one mean free path λ, which isn't calculated. Correlations that make electrons heavier are left out.", "These are the figures of the magnetic order that is given, and can change much with that order.", "The remaining notes are on the crystal's structure and ground state.", "r²SCAN can give a metal moments that are too large, or that the real one lacks, and can choose the wrong order."], "values": {"plasma_frequency_eV": 2.78, "rms_fermi_velocity_1e5_m_per_s": 3.59, "resistivity_times_mean_free_path_1e-16_ohm_m2": 24.3, "lowest_plasma_frequency_eV": 1.22, "highest_plasma_frequency_eV": 3.3, "resistivity_times_mean_free_path_along_best_axis_1e-16_ohm_m2": 17.5, "resistivity_times_mean_free_path_along_worst_axis_1e-16_ohm_m2": 103}, "structure": {"cell": {"a": 3.914, "c": 11.805}, "sites": [["V", "2g", 0, 0, 0.335], ["Pd", "1c", 0.5, 0.5, 0], ["Pd", "2e", 0, 0.5, 0.5], ["Pd", "2h", 0.5, 0.5, 0.3368], ["Pd", "4i", 0, 0.5, 0.1748], ["Sn", "1a", 0, 0, 0]], "relaxed_in": "r²SCAN", "starting_structure": "a calculated one from the Alexandria database"}, "ground_state": {"method": "r²SCAN", "program": "dft", "energy_above_hull_meV_per_atom": 7, "magnetic_order": "antiferromagnetic"}, "notes_on_the_results": {"notes": ["The plasma frequency is 3.30 eV in the ab plane and 1.22 along c, with a root mean square of 2.78. On their own k-mesh, these sums have 0.35 states per eV and atom at the Fermi level.", "The resistivity times λ is 17.5 × 10⁻¹⁶ Ω m² in the ab plane and 103 along c, with a harmonic mean of 24.3."]}, "run_times": {"this_property": ["r²SCAN single point with band energies, 5 runs (12 atoms, 486 k-points, spin-polarised): from 34 s (bands at 56 k-points) to 2.7 min (bands at 320 k-points) on 16 vCPUs (Intel Xeon), summing to 8.3 min.", "BoltzTraP2, band interpolation and Boltzmann transport, 3 runs (12 atoms): from 5 s (20 bands, 56 irreducible k-points) to 8 s (20 bands, 300 irreducible k-points) on 4 vCPUs (AMD EPYC), summing to 19 s.", "Together these used 2.2 vCPU-hours."]}}